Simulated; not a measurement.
{"formula": "Li6Gd2UN6", "space_group": "P-31m", "property": "magnetic ground state among collinear orders", "method": {"name": "r²SCAN", "program": "dft", "known_error": "On compounds whose moments are Gd's in our tests, it told rightly whether a magnet has a net moment or is an antiferromagnet in 74 of 88, and gave a net moment to 14 of the 68 antiferromagnets. Its competing phases and elements may have used any of our builds. Put on one zero, their energies agreed within 0.13 meV per atom in nine of ten, but about one magnetic run in fifty ended in another state."}, "notes": ["The moments are spins alone, and a site's is that within a sphere whose radius is about 0.4 of its atom's shortest bond.", "The values with spin–orbit coupling rest on a further run, with no atom moved and the spins started along c. All the others leave it out.", "In our tests against measurement, r²SCAN bound U₂N₃ too strongly, by 0.12 to 0.15 eV per atom, though it had UN's formation energy right.", "The gap in r²SCAN is typically 20 to 30% too narrow, by our tests.", "With spin–orbit coupling a gap in r²SCAN is usually too narrow, so it needn't be nearer the real one than the gap without."], "caution": "Some of these results are doubtful; see the notes after them.", "structure": {"cell": {"a": 6.059, "c": 5.453}, "sites": [["Li", "6k", 0.3248, 0, 0.3949], ["Gd", "2c", "1/3", "2/3", 0], ["U", "1a", 0, 0, 0], ["N", "6k", 0.3065, 0, 0.7737]], "relaxed_in": "r²SCAN", "starting_structure": "a calculated one, made by putting other elements into a structure from the Materials Project or the Crystallography Open Database and relaxing it with the learned potential PET-OMat"}, "values": {"magnetic_order": "antiferromagnetic", "kind_of_order_is_decided_in_this_method": false, "net_moment_μB_per_formula_unit": 0.0, "site_moments_μB": {"Gd": [6.89, -6.89], "U": [0.05, -0.05], "N": [0.04, -0.04]}, "with_spin_orbit": {"sizes_of_spin_moments_μB": {"Gd": 6.87}}, "without_it_on_the_same_k_points": {"sizes_of_spin_moments_μB": {"Gd": 6.89}}, "list_of_orders": [{"order": "the ground state's order (spins opposed in none of the Gd–Gd pairs at 3.50 Å and all at 5.45 Å)", "energy_meV_per_magnetic_atom": -0.3}, {"order": "parallel spins", "energy_meV_per_magnetic_atom": 0}, {"order": "spins opposed in 2/3 of the Gd–Gd pairs at 3.50 Å and all at 5.45 Å", "energy_meV_per_magnetic_atom": 0.0}, {"order": "spins opposed in 1/3 of the Gd–Gd pairs at 3.50 Å and all at 5.45 Å", "energy_meV_per_magnetic_atom": 0.1}, {"order": "spins opposed in all of the Gd–Gd pairs at 3.50 Å and all at 5.45 Å", "energy_meV_per_magnetic_atom": 0.7}]}, "ground_state": {"method": "r²SCAN", "program": "dft", "energy_above_hull_meV_per_atom": 0}, "notes_on_the_results": {"notes": ["By their coarse meshes of k-points, the list's energies can be several meV off.", "The magnetic order is undecided, since the lowest states are too close to rank with confidence. One of them has a net moment of 14.0 μB per formula unit, and the values are for another. Spins are parallel out to 3.50 Å, and opposed in all of the Gd–Gd pairs at 5.45 Å and in none at 6.06 Å. The spins form alternating (001) layers, 5.5 Å apart.", "This is the lowest state found from eight collinear starts. The list's distances and energies, per Gd, are from rougher runs with fewer k-points, on the structure relaxed from parallel spins. With the full k-points, and relaxed only where that promised a gain, this state lies 0.3 meV per Gd below parallel spins. Relaxing this order promised next to no gain, so its structure is the one to which the parallel start relaxed. The gap depends on the order: in r²SCAN and on the same k-points, another state, with a net moment of 14.0 μB per formula unit, has a gap that is 0.13 eV narrower. The list leaves out further states, from +0.1 up."]}}